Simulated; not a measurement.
{"formula": "Na3USn2Se6", "space_group": "C2/m", "property": "relaxed structure and formation energy", "method": {"name": "r²SCAN+rVV10", "program": "dft", "known_error": "On compounds of Pa to Cm in our tests, with or without rVV10, it missed over 50 measured formation enthalpies by 0.07 to 0.08 eV per atom and 147 volumes by 2.2% on average. Its competing phases and elements may have used any of our builds. Put on one zero, their energies agreed within 0.13 meV per atom in nine of ten, but about one magnetic run in fifty ended in another state."}, "notes": ["A learned potential took the relaxation's first steps, and DFT finished it. No distortion of lower symmetry was looked for, except any that an order of spins or orbitals brings, so the crystal may be unstable against one.", "The values with spin–orbit coupling rest on a further run, with no atom moved and the spins started along c. All the others leave it out. With Pa to Cm we haven't tested the coupling's effect on the formation energy against measurement, and it can differ much between functionals and between programs.", "In our tests the cohesive energies of Th to Cm missed by up to 1 eV per atom.", "A label such as Na1 counts that element's sites, in the structure's order.", "The formation energy is relative to bcc Na, α-U, grey Sn and trigonal Se.", "Our list of phases has no other structure of this formula, so none was compared.", "A partly filled 5f shell has several states in r²SCAN, and a calculation can end in one that is up to 0.1 eV per atom above the lowest, with another gap and another ranking of the magnetic orders.", "The moments on uranium are the spins alone, without the orbital moment, which opposes the spin and is usually as large or larger. The real moments on uranium, and their order, may be quite different, or they may vanish.", "Uranium has no stable isotope, so this crystal is radioactive.", "Its gap is called direct or indirect in the zone of the magnetic cell, which is twice as large as the crystal's primitive cell and folds its bands. r²SCAN puts the filled 5f levels of uranium too high and the empty ones too low, so the real gap may be much wider than r²SCAN's.", "r²SCAN+rVV10 can choose the wrong magnetic order, or give one to a crystal that really has none."], "caution": "Some of these results are doubtful; see the notes after them.", "structure": {"cell": {"a": 7.346, "b": 12.732, "c": 7.123, "beta": 110.23}, "sites": [["Na", "2a", 0, 0, 0], ["Na", "4g", 0, 0.3261, 0], ["U", "2d", 0, 0.5, 0.5], ["Sn", "4h", 0, 0.1652, 0.5], ["Se", "4i", 0.2655, 0, 0.7317], ["Se", "8j", 0.2343, 0.3436, 0.7337]], "relaxed_in": "r²SCAN+rVV10", "before_relaxation": {"source": "a calculated one from the Alexandria database", "space_group": "C2/m", "cell": {"a": 7.42, "b": 12.865, "c": 7.266, "beta": 110.08}, "sites": [["Na", "2a", 0, 0, 0], ["Na", "4g", 0, 0.3273, 0], ["U", "2d", 0, 0.5, 0.5], ["Sn", "4h", 0, 0.1654, 0.5], ["Se", "4i", 0.266, 0, 0.7274], ["Se", "8j", 0.2323, 0.3445, 0.7302]]}}, "values": {"formation_energy_eV_per_atom": -1.113, "energy_above_hull_meV_per_atom": 10, "cohesive_energy_eV_per_atom": 3.83, "band_gap_eV": 0.69, "gap_is_direct": false, "least_direct_gap_eV": 0.71, "density_g_per_cm3": 5.41, "volume_Å3_per_atom": 26.05, "magnetic_order": "antiferromagnetic", "kind_of_order_is_decided_in_this_method": true, "net_moment_μB_per_formula_unit": 0.0, "formation_energy_with_spin_orbit_eV_per_atom": -1.117, "band_gap_with_spin_orbit_eV": 0.62, "dimensions_of_bonding": 3, "is_polar": false, "nearest_neighbours_Å": {"U–Se": 2.77, "Sn–Se": 2.95, "Na–Se": 2.97}, "neighbours": {"Na1": "6 Se (4 at 2.97 and 2 at 3.17 Å) [NaSe₆ octahedron, angles 84 to 96°]", "Na2": "6 Se (2 at 2.98, 2 at 3.04 and 2 at 3.08 Å) [NaSe₆ octahedron, angles 83 to 94°]", "U": "6 Se (2 at 2.77 and 4 at 2.78 Å) [USe₆ octahedron]", "Sn": "6 Se (2 at 2.95, 2 at 2.97 and 2 at 2.99 Å) [SnSe₆ octahedron, angles 81 to 95°]", "Se1": "1 U at 2.77 Å, 2 Sn at 2.95 Å and 3 Na (2 at 3.04 and 1 at 3.17 Å)", "Se2": "1 U at 2.78 Å, 3 Na (1 at 2.97, 1 at 2.98 and 1 at 3.08 Å) and 2 Sn at 2.97 and 2.99 Å"}, "lowest_mixture_of_other_formulas": [{"formula": "Na2USe3", "space_group": "C2/m", "share_of_atoms": 0.5, "formation_energy_eV_per_atom": -1.532, "structure_is_by_analogy": true}, {"formula": "SnSe", "space_group": "Pnma", "share_of_atoms": 0.25, "formation_energy_eV_per_atom": -0.478, "structure_is_from": "the Materials Project"}, {"formula": "Na2SnSe3", "space_group": "C2/c", "share_of_atoms": 0.25, "formation_energy_eV_per_atom": -0.949, "structure_is_by_analogy": true}], "energy_above_that_mixture_meV_per_atom": 10}, "notes_on_the_results": {"notes": ["The hull is built from a list of measured and predicted phases of these elements, in the same method. Most of those were relaxed by a learned potential and then loosely by DFT, which in a few left the potential's cell as it was. Where a further search of such a phase's structure and magnetic order ended lower and lowers the hull, that result counts.", "Through its 6 Se, each Na shares edges with 6 Na, 2 U and 4 Sn, and corners with 2 U and 4 Sn. Through its 6 Se, U shares edges with 6 Na and 6 Sn, and corners with 6 Na. Through its 6 Se, Sn shares edges with 6 Na, 3 U and 3 Sn, and corners with 6 Na.", "The relaxed crystal is itself among the listed phases, one from Alexandria.", "Spin–orbit coupling changes the gap by at most a third, and on average narrows the direct gaps by under a third of the least one, so the bands are taken not to be inverted by it. Its band edges weren't searched for again with spin–orbit coupling, so its gap with that may be too wide."]}, "run_times": {"relaxation_and_ground_state": ["The learned potential PET-OMat, first guess at the structure, which DFT may not use (12 atoms): 7 s on 4 vCPUs (Intel Xeon).", "r²SCAN+rVV10 single point, 4 runs (12 atoms): from 7 s (36 k-points, light settings) to 31 s (36 k-points, spin-polarised) on 4 vCPUs, summing to 63 s.", "r²SCAN+rVV10 single point, 10 runs (spin-polarised): from 5 s (12 atoms, 48 k-points, light settings) to 42 s (24 atoms, 80 k-points) on 16 vCPUs, summing to 3.5 min.", "r²SCAN+rVV10 relaxation (12 atoms, 4×4×4 k-mesh, spin-polarised, 6 steps): 68 s on 16 vCPUs (AMD EPYC).", "r²SCAN+rVV10 single point with band energies, 4 runs (24 atoms, spin-polarised): from 28 s (80 k-points, bands at 15 k-points) to 2.6 min (80 k-points, bands at 130 k-points) on 16 vCPUs, summing to 4.5 min.", "r²SCAN+rVV10+SOC single point with band energies (24 atoms, 24 k-points, bands at 10 k-points): 41 s on 16 vCPUs (AMD EPYC).", "Together these used 2.7 vCPU-hours."]}}